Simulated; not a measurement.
{"material": "amorphous Hf₁O₁.₇₁N₀.₁₉ on GaN", "family": "amorphous insulators on GaN and silicon carbide", "design": {"channel": "GaN", "host": "Hf", "guest": null, "share": 0.2, "nitrogen": 0.1}, "what": "one periodic stack of amorphous Hf₁O₁.₇₁N₀.₁₉ and GaN(0001), with two interfaces", "formula": "Ga120Hf37H18N128O71", "method": "Quenched from the melt with the learned potential PET-MAD, and partly relaxed in r²SCAN with the channel's inner planes held. The barriers use this stack's line-up, HSE06 edges for the channel, and dielectric-dependent PBE0 edges for the vibrating glass. The channel is two mirrored halves, whose backs are capped with hydrogen and face each other across a gap.", "check_against_measurements": {"summary": "Barriers for holes were compared with 18 photoemission values from three groups, mostly of simple oxides on GaN. A change of insulator within one group's values was 0.63 eV off, against 1.03 eV for predicting no change, but among the metal oxides alone it was hardly better than predicting no change. Barriers for electrons failed the same check (1.6 eV off, no better than no change), and oxynitrides, the interface's own dipole and the other properties are unchecked.", "properties": {"barrier for holes": {"bar": "missed, with an error in a change of 0.63 eV, where 0.5 was allowed and predicting no change gives 1.03", "least_change_taken_as_resolved": "0.65 eV"}}, "failed": {"barrier for electrons": "an error in a change of 1.63 eV, against a bar of 0.50 and 1.60 for predicting no change"}}, "known_limit": "Against 12 measured cases on GaN and SiC, ten of this method's conduction edges were within about 0.8 eV, as often high as low. MgO's was about 3 eV too low, and that of an oxide of Al and Ti 1.5 eV too high. So a change in the barrier for electrons between insulators was no better than predicting none.", "caveats": ["By our own rule, a cell is partly crystallised if its cations' strongest Bragg peak is over half a perfect crystal's. Glassy ones have 0.15 to 0.4 of it, and some lie between.", "The hybrid's gaps of these glasses can miss those of real films by about 2 eV either way. Silica's is 9.9 eV against a measured 8.9 (Afanas'ev and Stesmans, 2000), and MgO's barriers on GaN are 2.3 eV for holes and 0.1 for electrons, against a measured 1.2 and 2.8 (Supardan and colleagues, 2019)."], "against_photoemission": "This very pair wasn't compared. In the check's HfO₂ on GaN, the barrier for holes is 0.31 eV above the median of 2 series of measurements (whose values span 1.3 eV). Nitrogen moves the valence edge, and this design may miss by another amount.", "quench_ps": 13.8, "partly_crystallised": false, "strongest_bragg_peak_of_the_cations": 0.377, "barriers_ev": {"electrons": 1.665, "holes": 0.476}, "r2scan_gap_at_one_k_point_ev": 2.123, "largest_force_left_ev_angstrom": 0.046, "structure_from_learned_potential": {"lattice_angstrom": [[9.567, 5.524, 0.0], [-9.567, 5.524, 0.0], [0.0, 0.0, 46.578]], "sites_fractional": [["Ga", 0.9958, 0.4939, 0.6027], ["Ga", 0.1647, 0.8322, 0.6032], ["Ga", 0.0029, 0.0028, 0.6009], ["Ga", 0.1692, 0.3378, 0.6063], ["Ga", 0.3351, 0.6684, 0.6036], ["Ga", 0.3327, 0.1619, 0.5994], ["Ga", 0.4995, 0.4953, 0.6011], ["Ga", 0.6649, 0.8297, 0.6021], ["Ga", 0.5003, 0.9975, 0.6029], ["Ga", 0.6672, 0.3331, 0.5994], ["Ga", 0.8328, 0.6652, 0.6032], ["Ga", 0.8307, 0.1663, 0.6013], ["N", 0.1641, 0.6641, 0.5903], ["N", 0.3316, 0.9929, 0.5882], ["N", 0.1693, 0.1725, 0.5886], ["N", 0.3335, 0.5, 0.5897], ["N", 0.5002, 0.8311, 0.5882], ["N", 0.4986, 0.3297, 0.5871], ["N", 0.6674, 0.664, 0.5887], ["N", 0.8321, 0.9984, 0.5892], ["N", 0.6648, 0.1641, 0.5878], ["N", 0.8346, 0.5016, 0.5881], ["N", 0.9986, 0.8327, 0.589], ["N", 0.0015, 0.3322, 0.589], ["Ga", 0.1666, 0.6664, 0.5474], ["Ga", 0.3333, 0.9982, 0.5464], ["Ga", 0.167, 0.1687, 0.5467], ["Ga", 0.3326, 0.4996, 0.5474], ["Ga", 0.4998, 0.8328, 0.5467], ["Ga", 0.4998, 0.3332, 0.5457], ["Ga", 0.6671, 0.6665, 0.5467], ["Ga", 0.8328, 0.9996, 0.5467], ["Ga", 0.6662, 0.1656, 0.5462], ["Ga", 0.8342, 0.5009, 0.5463], ["Ga", 0.9999, 0.8329, 0.5468], ["Ga", 0.001, 0.3335, 0.547], ["N", 0.0, 0.5, 0.5329], ["N", 0.1667, 0.8333, 0.5329], ["N", 0.0, 0.0, 0.5329], ["N", 0.1667, 0.3333, 0.5329], ["N", 0.3333, 0.6667, 0.5329], ["N", 0.3333, 0.1667, 0.5329], ["N", 0.5, 0.5, 0.5329], ["N", 0.6667, 0.8333, 0.5329], ["N", 0.5, 0.0, 0.5329], ["N", 0.6667, 0.3333, 0.5329], ["N", 0.8333, 0.6667, 0.5329], ["N", 0.8333, 0.1667, 0.5329], ["Ga", 0.0, 0.5, 0.4909], ["Ga", 0.1667, 0.8333, 0.4909], ["Ga", 0.0, 0.0, 0.4909], ["Ga", 0.1667, 0.3333, 0.4909], ["Ga", 0.3333, 0.6667, 0.4909], ["Ga", 0.3333, 0.1667, 0.4909], ["Ga", 0.5, 0.5, 0.4909], ["Ga", 0.6667, 0.8333, 0.4909], ["Ga", 0.5, 0.0, 0.4909], ["Ga", 0.6667, 0.3333, 0.4909], ["Ga", 0.8333, 0.6667, 0.4909], ["Ga", 0.8333, 0.1667, 0.4909], ["N", 0.1667, 0.6667, 0.4771], ["N", 0.3333, 1.0, 0.4771], ["N", 0.1667, 0.1667, 0.4771], ["N", 0.3333, 0.5, 0.4771], ["N", 0.5, 0.8333, 0.4771], ["N", 0.5, 0.3333, 0.4771], ["N", 0.6667, 0.6667, 0.4771], ["N", 0.8333, 1.0, 0.4771], ["N", 0.6667, 0.1667, 0.4771], ["N", 0.8333, 0.5, 0.4771], ["N", 0.0, 0.8333, 0.4771], ["N", 1.0, 0.3333, 0.4771], ["Ga", 0.1667, 0.6667, 0.4351], ["Ga", 0.3333, 1.0, 0.4351], ["Ga", 0.1667, 0.1667, 0.4351], ["Ga", 0.3333, 0.5, 0.4351], ["Ga", 0.5, 0.8333, 0.4351], ["Ga", 0.5, 0.3333, 0.4351], ["Ga", 0.6667, 0.6667, 0.4351], ["Ga", 0.8333, 1.0, 0.4351], ["Ga", 0.6667, 0.1667, 0.4351], ["Ga", 0.8333, 0.5, 0.4351], ["Ga", 0.0, 0.8333, 0.4351], ["Ga", 1.0, 0.3333, 0.4351], ["N", 0.0, 0.5, 0.4214], ["N", 0.1667, 0.8333, 0.4214], ["N", 0.0, 0.0, 0.4214], ["N", 0.1667, 0.3333, 0.4214], ["N", 0.3333, 0.6667, 0.4214], ["N", 0.3333, 0.1667, 0.4214], ["N", 0.5, 0.5, 0.4214], ["N", 0.6667, 0.8333, 0.4214], ["N", 0.5, 0.0, 0.4214], ["N", 0.6667, 0.3333, 0.4214], ["N", 0.8333, 0.6667, 0.4214], ["N", 0.8333, 0.1667, 0.4214], ["Ga", 0.0, 0.5, 0.3793], ["Ga", 0.1667, 0.8333, 0.3793], ["Ga", 0.0, 0.0, 0.3793], ["Ga", 0.1667, 0.3333, 0.3793], ["Ga", 0.3333, 0.6667, 0.3793], ["Ga", 0.3333, 0.1667, 0.3793], ["Ga", 0.5, 0.5, 0.3793], ["Ga", 0.6667, 0.8333, 0.3793], ["Ga", 0.5, 0.0, 0.3793], ["Ga", 0.6667, 0.3333, 0.3793], ["Ga", 0.8333, 0.6667, 0.3793], ["Ga", 0.8333, 0.1667, 0.3793], ["N", 0.1667, 0.6667, 0.3656], ["N", 0.3333, 1.0, 0.3656], ["N", 0.1667, 0.1667, 0.3656], ["N", 0.3333, 0.5, 0.3656], ["N", 0.5, 0.8333, 0.3656], ["N", 0.5, 0.3333, 0.3656], ["N", 0.6667, 0.6667, 0.3656], ["N", 0.8333, 1.0, 0.3656], ["N", 0.6667, 0.1667, 0.3656], ["N", 0.8333, 0.5, 0.3656], ["N", 0.0, 0.8333, 0.3656], ["N", 1.0, 0.3333, 0.3656], ["H", 0.3333, 1.0, 0.3437], ["H", 0.1667, 0.1667, 0.3437], ["H", 0.3333, 0.5, 0.3437], ["H", 0.5, 0.8333, 0.3437], ["H", 0.6667, 0.6667, 0.3437], ["H", 0.6667, 0.1667, 0.3437], ["H", 0.8333, 0.5, 0.3437], ["H", 0.0, 0.8333, 0.3437], ["H", 1.0, 0.3333, 0.3437], ["Ga", 0.9987, 0.502, 0.0077], ["Ga", 0.1661, 0.8397, 0.0017], ["Ga", 0.9974, 0.9973, 0.0005], ["Ga", 0.1632, 0.3323, 0.0012], ["Ga", 0.332, 0.6746, 0.9978], ["Ga", 0.3339, 0.1713, 0.0008], ["Ga", 0.5017, 0.5099, 0.9991], ["Ga", 0.6619, 0.8364, 0.9976], ["Ga", 0.4956, 0.0029, 0.9978], ["Ga", 0.6648, 0.3404, 0.9982], ["Ga", 0.8321, 0.6707, 0.0009], ["Ga", 0.8303, 0.1657, 0.9996], ["N", 0.1657, 0.6699, 0.014], ["N", 0.3335, 0.0049, 0.0144], ["N", 0.164, 0.1654, 0.0144], ["N", 0.3302, 0.5052, 0.0126], ["N", 0.4965, 0.8386, 0.0131], ["N", 0.5013, 0.3417, 0.0139], ["N", 0.6668, 0.6727, 0.0138], ["N", 0.83, 0.999, 0.0135], ["N", 0.6644, 0.1712, 0.0117], ["N", 0.8312, 0.5018, 0.0139], ["N", 0.9976, 0.8333, 0.015], ["N", 0.9974, 0.3341, 0.0144], ["Ga", 0.1692, 0.6688, 0.0565], ["Ga", 0.3346, 0.0013, 0.0559], ["Ga", 0.1665, 0.1657, 0.056], ["Ga", 0.3337, 0.5014, 0.055], ["Ga", 0.5002, 0.8345, 0.0549], ["Ga", 0.5004, 0.3348, 0.0555], ["Ga", 0.6662, 0.6679, 0.0554], ["Ga", 0.8323, 0.9987, 0.0553], ["Ga", 0.6658, 0.1669, 0.0546], ["Ga", 0.8308, 0.4998, 0.0566], ["Ga", 0.9996, 0.8336, 0.0563], ["Ga", 0.9996, 0.3314, 0.0568], ["N", 0.0, 0.5, 0.0695], ["N", 0.1667, 0.8333, 0.0695], ["N", 0.0, 0.0, 0.0695], ["N", 0.1667, 0.3333, 0.0695], ["N", 0.3333, 0.6667, 0.0695], ["N", 0.3333, 0.1667, 0.0695], ["N", 0.5, 0.5, 0.0695], ["N", 0.6667, 0.8333, 0.0695], ["N", 0.5, 0.0, 0.0695], ["N", 0.6667, 0.3333, 0.0695], ["N", 0.8333, 0.6667, 0.0695], ["N", 0.8333, 0.1667, 0.0695], ["Ga", 0.0, 0.5, 0.1115], ["Ga", 0.1667, 0.8333, 0.1115], ["Ga", 0.0, 0.0, 0.1115], ["Ga", 0.1667, 0.3333, 0.1115], ["Ga", 0.3333, 0.6667, 0.1115], ["Ga", 0.3333, 0.1667, 0.1115], ["Ga", 0.5, 0.5, 0.1115], ["Ga", 0.6667, 0.8333, 0.1115], ["Ga", 0.5, 0.0, 0.1115], ["Ga", 0.6667, 0.3333, 0.1115], ["Ga", 0.8333, 0.6667, 0.1115], ["Ga", 0.8333, 0.1667, 0.1115], ["N", 0.1667, 0.6667, 0.1253], ["N", 0.3333, 1.0, 0.1253], ["N", 0.1667, 0.1667, 0.1253], ["N", 0.3333, 0.5, 0.1253], ["N", 0.5, 0.8333, 0.1253], ["N", 0.5, 0.3333, 0.1253], ["N", 0.6667, 0.6667, 0.1253], ["N", 0.8333, 1.0, 0.1253], ["N", 0.6667, 0.1667, 0.1253], ["N", 0.8333, 0.5, 0.1253], ["N", 0.0, 0.8333, 0.1253], ["N", 1.0, 0.3333, 0.1253], ["Ga", 0.1667, 0.6667, 0.1673], ["Ga", 0.3333, 1.0, 0.1673], ["Ga", 0.1667, 0.1667, 0.1673], ["Ga", 0.3333, 0.5, 0.1673], ["Ga", 0.5, 0.8333, 0.1673], ["Ga", 0.5, 0.3333, 0.1673], ["Ga", 0.6667, 0.6667, 0.1673], ["Ga", 0.8333, 1.0, 0.1673], ["Ga", 0.6667, 0.1667, 0.1673], ["Ga", 0.8333, 0.5, 0.1673], ["Ga", 0.0, 0.8333, 0.1673], ["Ga", 1.0, 0.3333, 0.1673], ["N", 0.0, 0.5, 0.181], ["N", 0.1667, 0.8333, 0.181], ["N", 0.0, 0.0, 0.181], ["N", 0.1667, 0.3333, 0.181], ["N", 0.3333, 0.6667, 0.181], ["N", 0.3333, 0.1667, 0.181], ["N", 0.5, 0.5, 0.181], ["N", 0.6667, 0.8333, 0.181], ["N", 0.5, 0.0, 0.181], ["N", 0.6667, 0.3333, 0.181], ["N", 0.8333, 0.6667, 0.181], ["N", 0.8333, 0.1667, 0.181], ["Ga", 0.0, 0.5, 0.223], ["Ga", 0.1667, 0.8333, 0.223], ["Ga", 0.0, 0.0, 0.223], ["Ga", 0.1667, 0.3333, 0.223], ["Ga", 0.3333, 0.6667, 0.223], ["Ga", 0.3333, 0.1667, 0.223], ["Ga", 0.5, 0.5, 0.223], ["Ga", 0.6667, 0.8333, 0.223], ["Ga", 0.5, 0.0, 0.223], ["Ga", 0.6667, 0.3333, 0.223], ["Ga", 0.8333, 0.6667, 0.223], ["Ga", 0.8333, 0.1667, 0.223], ["N", 0.1667, 0.6667, 0.2368], ["N", 0.3333, 1.0, 0.2368], ["N", 0.1667, 0.1667, 0.2368], ["N", 0.3333, 0.5, 0.2368], ["N", 0.5, 0.8333, 0.2368], ["N", 0.5, 0.3333, 0.2368], ["N", 0.6667, 0.6667, 0.2368], ["N", 0.8333, 1.0, 0.2368], ["N", 0.6667, 0.1667, 0.2368], ["N", 0.8333, 0.5, 0.2368], ["N", 0.0, 0.8333, 0.2368], ["N", 1.0, 0.3333, 0.2368], ["H", 0.3333, 1.0, 0.2587], ["H", 0.1667, 0.1667, 0.2587], ["H", 0.3333, 0.5, 0.2587], ["H", 0.5, 0.8333, 0.2587], ["H", 0.6667, 0.6667, 0.2587], ["H", 0.6667, 0.1667, 0.2587], ["H", 0.8333, 0.5, 0.2587], ["H", 0.0, 0.8333, 0.2587], ["H", 1.0, 0.3333, 0.2587], ["Hf", 0.3084, 0.8524, 0.9305], ["Hf", 0.5267, 0.8548, 0.6683], ["O", 0.1796, 0.2129, 0.9134], ["Hf", 0.9918, 0.6471, 0.6657], ["O", 0.5143, 0.9808, 0.6414], ["O", 0.3091, 0.495, 0.9148], ["O", 0.305, 0.2266, 0.684], ["O", 0.1617, 0.8429, 0.9629], ["O", 0.7789, 0.713, 0.7003], ["Hf", 0.1135, 0.4066, 0.7518], ["O", 0.5773, 0.4631, 0.6929], ["N", 0.7831, 0.1281, 0.8002], ["O", 0.6605, 0.1082, 0.7416], ["O", 0.9206, 0.3749, 0.7535], ["O", 0.8367, 0.6829, 0.9077], ["O", 0.919, 0.9065, 0.7938], ["Hf", 0.3387, 0.3543, 0.9412], ["O", 0.9088, 0.2439, 0.6949], ["O", 0.0162, 0.1479, 0.82], ["O", 0.4046, 0.8964, 0.8274], ["Hf", 0.2975, 0.4311, 0.828], ["O", 0.2014, 0.0257, 0.8008], ["O", 0.5039, 0.3593, 0.9158], ["O", 0.1767, 0.9544, 0.8545], ["Hf", 0.5205, 0.1941, 0.9345], ["O", 0.7979, 0.8999, 0.7413], ["O", 0.5811, 0.5533, 0.7544], ["O", 0.6418, 0.1713, 0.907], ["O", 0.8345, 0.2394, 0.8559], ["N", 0.4237, 0.8063, 0.9015], ["Hf", 0.4808, 0.3516, 0.771], ["O", 0.6654, 0.3278, 0.6388], ["Hf", 0.036, 0.8641, 0.8249], ["Hf", 0.9522, 0.3049, 0.8226], ["Hf", 0.2307, 0.7852, 0.7193], ["N", 0.6823, 0.9299, 0.8609], ["N", 0.5055, 0.5332, 0.9583], ["O", 0.8318, 0.6601, 0.6442], ["O", 0.9958, 0.9763, 0.9604], ["O", 0.4046, 0.2109, 0.7362], ["Hf", 0.6444, 0.6421, 0.6664], ["O", 0.3606, 0.2038, 0.9618], ["O", 0.1255, 0.7663, 0.9119], ["O", 0.0522, 0.7797, 0.7013], ["O", 0.3385, 0.0505, 0.9108], ["Hf", 0.3616, 0.9869, 0.7958], ["O", 0.8709, 0.8431, 0.848], ["Hf", 0.7895, 0.9658, 0.8213], ["O", 0.4428, 0.4058, 0.8087], ["Hf", 0.215, 0.2025, 0.7224], ["O", 0.8372, 0.6639, 0.9613], ["O", 0.7068, 0.9707, 0.6906], ["O", 0.8494, 0.4893, 0.6932], ["O", 0.1362, 0.832, 0.644], ["Hf", 0.4662, 0.8084, 0.8586], ["O", 0.0307, 0.0323, 0.6403], ["O", 0.8668, 0.4167, 0.8034], ["Hf", 0.9551, 0.8731, 0.7207], ["Hf", 0.183, 0.0187, 0.6663], ["Hf", 0.81, 0.0807, 0.7235], ["O", 0.665, 0.3663, 0.9582], ["O", 0.4689, 0.0172, 0.9584], ["Hf", 0.9963, 0.1735, 0.6631], ["O", 0.2849, 0.9864, 0.7], ["O", 0.8114, 0.9871, 0.9129], ["N", 0.0363, 0.0548, 0.6958], ["N", 0.598, 0.2162, 0.6896], ["O", 0.9698, 0.2538, 0.9045], ["O", 0.8375, 0.1788, 0.6415], ["O", 0.1208, 0.42, 0.8507], ["O", 0.4749, 0.646, 0.6841], ["O", 0.6479, 0.7991, 0.8003], ["Hf", 0.0859, 0.1092, 0.7822], ["O", 0.6777, 0.385, 0.7552], ["Hf", 0.7298, 0.7442, 0.7694], ["O", 0.8596, 0.166, 0.9616], ["O", 0.4282, 0.8714, 0.7052], ["Hf", 0.7953, 0.8294, 0.8884], ["Hf", 0.4975, 0.2989, 0.6647], ["O", 0.3424, 0.6774, 0.6432], ["Hf", 0.7296, 0.5241, 0.7226], ["N", 0.1604, 0.3518, 0.6477], ["Hf", 0.7883, 0.3042, 0.669], ["Hf", 0.2663, 0.5256, 0.6743], ["Hf", 0.9664, 0.5804, 0.7741], ["Hf", 0.2119, 0.0818, 0.886], ["O", 0.9632, 0.4817, 0.6429], ["O", 0.6126, 0.673, 0.9055], ["O", 0.5176, 0.1817, 0.7895], ["Hf", 0.4774, 0.0856, 0.7203], ["O", 0.4032, 0.6145, 0.8452], ["O", 0.0093, 0.1872, 0.749], ["O", 0.0514, 0.7142, 0.8062], ["O", 0.3396, 0.9201, 0.7555], ["O", 0.11, 0.0108, 0.7468], ["O", 0.6521, 0.801, 0.642], ["Hf", 0.9802, 0.1286, 0.9384], ["Hf", 0.7277, 0.2441, 0.7771], ["O", 0.2628, 0.2849, 0.7652], ["O", 0.0193, 0.9507, 0.9026], ["Hf", 0.4797, 0.699, 0.9323], ["O", 0.326, 0.706, 0.9584], ["N", 0.8747, 0.6802, 0.7534], ["Hf", 0.1627, 0.3631, 0.8884], ["O", 0.1545, 0.3009, 0.9622], ["O", 0.3426, 0.1384, 0.6388], ["O", 0.6244, 0.8252, 0.9595], ["O", 0.2556, 0.2834, 0.8614], ["O", 0.5168, 0.4747, 0.6405], ["Hf", 0.6671, 0.5428, 0.9332], ["O", 0.2148, 0.3982, 0.715], ["Hf", 0.0028, 0.8097, 0.935], ["O", 0.1656, 0.6265, 0.6889], ["O", 0.1409, 0.6209, 0.7504], ["O", 0.1527, 0.4172, 0.7946], ["Hf", 0.7638, 0.1172, 0.8889]]}, "structure_after_r2scan": {"lattice_angstrom": [[9.567, 5.524, 0.0], [-9.567, 5.524, 0.0], [0.0, 0.0, 46.578]], "sites_fractional": [["Ga", 0.9972, 0.4928, 0.6027], ["Ga", 0.1656, 0.8304, 0.6032], ["Ga", 0.004, 0.0011, 0.6008], ["Ga", 0.17, 0.3361, 0.6062], ["Ga", 0.3365, 0.6668, 0.6036], ["Ga", 0.334, 0.1606, 0.5995], ["Ga", 0.5008, 0.494, 0.6014], ["Ga", 0.6659, 0.8278, 0.6023], ["Ga", 0.5013, 0.9957, 0.603], ["Ga", 0.6685, 0.3316, 0.5998], ["Ga", 0.8339, 0.6635, 0.6034], ["Ga", 0.8321, 0.1648, 0.6015], ["N", 0.1656, 0.6629, 0.5902], ["N", 0.3326, 0.9915, 0.5882], ["N", 0.1705, 0.1707, 0.5885], ["N", 0.3349, 0.4987, 0.5897], ["N", 0.5015, 0.8297, 0.5882], ["N", 0.5002, 0.3286, 0.5873], ["N", 0.6684, 0.6625, 0.5887], ["N", 0.8331, 0.9968, 0.5892], ["N", 0.6661, 0.1628, 0.5879], ["N", 0.8355, 0.5001, 0.5881], ["N", 0.9997, 0.8311, 0.589], ["N", 0.0022, 0.3309, 0.5889], ["Ga", 0.1667, 0.6663, 0.5475], ["Ga", 0.3333, 0.998, 0.5465], ["Ga", 0.1673, 0.1687, 0.5467], ["Ga", 0.3327, 0.4995, 0.5475], ["Ga", 0.5, 0.8327, 0.5468], ["Ga", 0.5001, 0.3331, 0.5459], ["Ga", 0.6673, 0.6663, 0.5468], ["Ga", 0.8328, 0.9994, 0.5468], ["Ga", 0.6662, 0.1655, 0.5464], ["Ga", 0.8342, 0.5008, 0.5465], ["Ga", 0.9999, 0.8327, 0.5469], ["Ga", 0.0011, 0.3334, 0.5471], ["N", 0.0, 0.5, 0.5329], ["N", 0.1667, 0.8333, 0.5329], ["N", 0.0, 0.0, 0.5329], ["N", 0.1667, 0.3333, 0.5329], ["N", 0.3333, 0.6667, 0.5329], ["N", 0.3333, 0.1667, 0.5329], ["N", 0.5, 0.5, 0.5329], ["N", 0.6667, 0.8333, 0.5329], ["N", 0.5, 0.0, 0.5329], ["N", 0.6667, 0.3333, 0.5329], ["N", 0.8333, 0.6667, 0.5329], ["N", 0.8333, 0.1667, 0.5329], ["Ga", 0.0, 0.5, 0.4909], ["Ga", 0.1667, 0.8333, 0.4909], ["Ga", 0.0, 0.0, 0.4909], ["Ga", 0.1667, 0.3333, 0.4909], ["Ga", 0.3333, 0.6667, 0.4909], ["Ga", 0.3333, 0.1667, 0.4909], ["Ga", 0.5, 0.5, 0.4909], ["Ga", 0.6667, 0.8333, 0.4909], ["Ga", 0.5, 0.0, 0.4909], ["Ga", 0.6667, 0.3333, 0.4909], ["Ga", 0.8333, 0.6667, 0.4909], ["Ga", 0.8333, 0.1667, 0.4909], ["N", 0.1667, 0.6667, 0.4771], ["N", 0.3333, 1.0, 0.4771], ["N", 0.1667, 0.1667, 0.4771], ["N", 0.3333, 0.5, 0.4771], ["N", 0.5, 0.8333, 0.4771], ["N", 0.5, 0.3333, 0.4771], ["N", 0.6667, 0.6667, 0.4771], ["N", 0.8333, 1.0, 0.4771], ["N", 0.6667, 0.1667, 0.4771], ["N", 0.8333, 0.5, 0.4771], ["N", 0.0, 0.8333, 0.4771], ["N", 1.0, 0.3333, 0.4771], ["Ga", 0.1667, 0.6667, 0.4351], ["Ga", 0.3333, 1.0, 0.4351], ["Ga", 0.1667, 0.1667, 0.4351], ["Ga", 0.3333, 0.5, 0.4351], ["Ga", 0.5, 0.8333, 0.4351], ["Ga", 0.5, 0.3333, 0.4351], ["Ga", 0.6667, 0.6667, 0.4351], ["Ga", 0.8333, 1.0, 0.4351], ["Ga", 0.6667, 0.1667, 0.4351], ["Ga", 0.8333, 0.5, 0.4351], ["Ga", 0.0, 0.8333, 0.4351], ["Ga", 1.0, 0.3333, 0.4351], ["N", 0.0, 0.5, 0.4214], ["N", 0.1667, 0.8333, 0.4214], ["N", 0.0, 0.0, 0.4214], ["N", 0.1667, 0.3333, 0.4214], ["N", 0.3333, 0.6667, 0.4214], ["N", 0.3333, 0.1667, 0.4214], ["N", 0.5, 0.5, 0.4214], ["N", 0.6667, 0.8333, 0.4214], ["N", 0.5, 0.0, 0.4214], ["N", 0.6667, 0.3333, 0.4214], ["N", 0.8333, 0.6667, 0.4214], ["N", 0.8333, 0.1667, 0.4214], ["Ga", 0.0, 0.5, 0.3793], ["Ga", 0.1667, 0.8333, 0.3793], ["Ga", 0.0, 0.0, 0.3793], ["Ga", 0.1667, 0.3333, 0.3793], ["Ga", 0.3333, 0.6667, 0.3793], ["Ga", 0.3333, 0.1667, 0.3793], ["Ga", 0.5, 0.5, 0.3793], ["Ga", 0.6667, 0.8333, 0.3793], ["Ga", 0.5, 0.0, 0.3793], ["Ga", 0.6667, 0.3333, 0.3793], ["Ga", 0.8333, 0.6667, 0.3793], ["Ga", 0.8333, 0.1667, 0.3793], ["N", 0.1667, 0.6667, 0.3656], ["N", 0.3333, 1.0, 0.3656], ["N", 0.1667, 0.1667, 0.3656], ["N", 0.3333, 0.5, 0.3656], ["N", 0.5, 0.8333, 0.3656], ["N", 0.5, 0.3333, 0.3656], ["N", 0.6667, 0.6667, 0.3656], ["N", 0.8333, 1.0, 0.3656], ["N", 0.6667, 0.1667, 0.3656], ["N", 0.8333, 0.5, 0.3656], ["N", 0.0, 0.8333, 0.3656], ["N", 1.0, 0.3333, 0.3656], ["H", 0.3333, 1.0, 0.3437], ["H", 0.1667, 0.1667, 0.3437], ["H", 0.3333, 0.5, 0.3437], ["H", 0.5, 0.8333, 0.3437], ["H", 0.6667, 0.6667, 0.3437], ["H", 0.6667, 0.1667, 0.3437], ["H", 0.8333, 0.5, 0.3437], ["H", 0.0, 0.8333, 0.3437], ["H", 1.0, 0.3333, 0.3437], ["Ga", 0.0001, 0.502, 0.0073], ["Ga", 0.1674, 0.8397, 0.0015], ["Ga", 0.9988, 0.997, 0.0002], ["Ga", 0.1652, 0.3323, 0.0011], ["Ga", 0.3338, 0.6744, 0.9977], ["Ga", 0.3352, 0.1709, 0.0007], ["Ga", 0.5037, 0.5095, 0.9988], ["Ga", 0.6635, 0.8361, 0.9975], ["Ga", 0.497, 0.0025, 0.9979], ["Ga", 0.6661, 0.3394, 0.9983], ["Ga", 0.8337, 0.6706, 0.0007], ["Ga", 0.8319, 0.1654, 0.9995], ["N", 0.1673, 0.67, 0.0138], ["N", 0.3348, 0.0047, 0.0143], ["N", 0.1653, 0.1651, 0.0143], ["N", 0.3321, 0.5054, 0.0126], ["N", 0.4979, 0.8383, 0.0132], ["N", 0.5027, 0.3411, 0.0139], ["N", 0.6687, 0.6726, 0.0137], ["N", 0.8318, 0.9989, 0.0135], ["N", 0.666, 0.1707, 0.0119], ["N", 0.8325, 0.5016, 0.0139], ["N", 0.999, 0.8333, 0.0149], ["N", 0.9992, 0.3343, 0.0143], ["Ga", 0.1693, 0.6689, 0.0563], ["Ga", 0.3346, 0.0014, 0.0557], ["Ga", 0.1666, 0.1656, 0.0558], ["Ga", 0.334, 0.5015, 0.0549], ["Ga", 0.5003, 0.8346, 0.0548], ["Ga", 0.5004, 0.3348, 0.0553], ["Ga", 0.6664, 0.6679, 0.0553], ["Ga", 0.8325, 0.9986, 0.0551], ["Ga", 0.6658, 0.1668, 0.0546], ["Ga", 0.8309, 0.4999, 0.0564], ["Ga", 0.9997, 0.8337, 0.0561], ["Ga", 0.9998, 0.3315, 0.0566], ["N", 0.0, 0.5, 0.0695], ["N", 0.1667, 0.8333, 0.0695], ["N", 0.0, 0.0, 0.0695], ["N", 0.1667, 0.3333, 0.0695], ["N", 0.3333, 0.6667, 0.0695], ["N", 0.3333, 0.1667, 0.0695], ["N", 0.5, 0.5, 0.0695], ["N", 0.6667, 0.8333, 0.0695], ["N", 0.5, 0.0, 0.0695], ["N", 0.6667, 0.3333, 0.0695], ["N", 0.8333, 0.6667, 0.0695], ["N", 0.8333, 0.1667, 0.0695], ["Ga", 0.0, 0.5, 0.1115], ["Ga", 0.1667, 0.8333, 0.1115], ["Ga", 0.0, 0.0, 0.1115], ["Ga", 0.1667, 0.3333, 0.1115], ["Ga", 0.3333, 0.6667, 0.1115], ["Ga", 0.3333, 0.1667, 0.1115], ["Ga", 0.5, 0.5, 0.1115], ["Ga", 0.6667, 0.8333, 0.1115], ["Ga", 0.5, 0.0, 0.1115], ["Ga", 0.6667, 0.3333, 0.1115], ["Ga", 0.8333, 0.6667, 0.1115], ["Ga", 0.8333, 0.1667, 0.1115], ["N", 0.1667, 0.6667, 0.1253], ["N", 0.3333, 1.0, 0.1253], ["N", 0.1667, 0.1667, 0.1253], ["N", 0.3333, 0.5, 0.1253], ["N", 0.5, 0.8333, 0.1253], ["N", 0.5, 0.3333, 0.1253], ["N", 0.6667, 0.6667, 0.1253], ["N", 0.8333, 1.0, 0.1253], ["N", 0.6667, 0.1667, 0.1253], ["N", 0.8333, 0.5, 0.1253], ["N", 0.0, 0.8333, 0.1253], ["N", 1.0, 0.3333, 0.1253], ["Ga", 0.1667, 0.6667, 0.1673], ["Ga", 0.3333, 1.0, 0.1673], ["Ga", 0.1667, 0.1667, 0.1673], ["Ga", 0.3333, 0.5, 0.1673], ["Ga", 0.5, 0.8333, 0.1673], ["Ga", 0.5, 0.3333, 0.1673], ["Ga", 0.6667, 0.6667, 0.1673], ["Ga", 0.8333, 1.0, 0.1673], ["Ga", 0.6667, 0.1667, 0.1673], ["Ga", 0.8333, 0.5, 0.1673], ["Ga", 0.0, 0.8333, 0.1673], ["Ga", 1.0, 0.3333, 0.1673], ["N", 0.0, 0.5, 0.181], ["N", 0.1667, 0.8333, 0.181], ["N", 0.0, 0.0, 0.181], ["N", 0.1667, 0.3333, 0.181], ["N", 0.3333, 0.6667, 0.181], ["N", 0.3333, 0.1667, 0.181], ["N", 0.5, 0.5, 0.181], ["N", 0.6667, 0.8333, 0.181], ["N", 0.5, 0.0, 0.181], ["N", 0.6667, 0.3333, 0.181], ["N", 0.8333, 0.6667, 0.181], ["N", 0.8333, 0.1667, 0.181], ["Ga", 0.0, 0.5, 0.223], ["Ga", 0.1667, 0.8333, 0.223], ["Ga", 0.0, 0.0, 0.223], ["Ga", 0.1667, 0.3333, 0.223], ["Ga", 0.3333, 0.6667, 0.223], ["Ga", 0.3333, 0.1667, 0.223], ["Ga", 0.5, 0.5, 0.223], ["Ga", 0.6667, 0.8333, 0.223], ["Ga", 0.5, 0.0, 0.223], ["Ga", 0.6667, 0.3333, 0.223], ["Ga", 0.8333, 0.6667, 0.223], ["Ga", 0.8333, 0.1667, 0.223], ["N", 0.1667, 0.6667, 0.2368], ["N", 0.3333, 1.0, 0.2368], ["N", 0.1667, 0.1667, 0.2368], ["N", 0.3333, 0.5, 0.2368], ["N", 0.5, 0.8333, 0.2368], ["N", 0.5, 0.3333, 0.2368], ["N", 0.6667, 0.6667, 0.2368], ["N", 0.8333, 1.0, 0.2368], ["N", 0.6667, 0.1667, 0.2368], ["N", 0.8333, 0.5, 0.2368], ["N", 0.0, 0.8333, 0.2368], ["N", 1.0, 0.3333, 0.2368], ["H", 0.3333, 1.0, 0.2587], ["H", 0.1667, 0.1667, 0.2587], ["H", 0.3333, 0.5, 0.2587], ["H", 0.5, 0.8333, 0.2587], ["H", 0.6667, 0.6667, 0.2587], ["H", 0.6667, 0.1667, 0.2587], ["H", 0.8333, 0.5, 0.2587], ["H", 0.0, 0.8333, 0.2587], ["H", 1.0, 0.3333, 0.2587], ["Hf", 0.3113, 0.8507, 0.9303], ["Hf", 0.5306, 0.8524, 0.6684], ["O", 0.1817, 0.2112, 0.9135], ["Hf", 0.9943, 0.6436, 0.6661], ["O", 0.517, 0.9775, 0.6413], ["O", 0.3129, 0.4943, 0.9148], ["O", 0.3097, 0.2227, 0.6839], ["O", 0.1641, 0.8429, 0.9628], ["O", 0.786, 0.7082, 0.7002], ["Hf", 0.1185, 0.4023, 0.7517], ["O", 0.5819, 0.4609, 0.6928], ["N", 0.7885, 0.1248, 0.8001], ["O", 0.6647, 0.1038, 0.7417], ["O", 0.9259, 0.3728, 0.7538], ["O", 0.8407, 0.6805, 0.9075], ["O", 0.9249, 0.9034, 0.7935], ["Hf", 0.3421, 0.3528, 0.9409], ["O", 0.9101, 0.2373, 0.6951], ["O", 0.0194, 0.1423, 0.8203], ["O", 0.411, 0.8948, 0.8274], ["Hf", 0.3018, 0.4284, 0.8284], ["O", 0.2067, 0.0255, 0.8006], ["O", 0.5069, 0.3575, 0.9158], ["O", 0.184, 0.9572, 0.854], ["Hf", 0.5229, 0.1917, 0.9344], ["O", 0.8012, 0.8934, 0.7411], ["O", 0.5881, 0.5488, 0.7546], ["O", 0.6441, 0.169, 0.907], ["O", 0.8375, 0.2352, 0.8559], ["N", 0.43, 0.8071, 0.9017], ["Hf", 0.4824, 0.3455, 0.7709], ["O", 0.6696, 0.3256, 0.6391], ["Hf", 0.042, 0.8625, 0.8247], ["Hf", 0.9558, 0.3005, 0.8227], ["Hf", 0.236, 0.781, 0.7192], ["N", 0.6882, 0.9259, 0.8612], ["N", 0.5086, 0.5312, 0.9582], ["O", 0.8343, 0.6568, 0.6441], ["O", 0.9979, 0.9754, 0.9603], ["O", 0.4063, 0.2058, 0.7361], ["Hf", 0.6488, 0.6398, 0.6669], ["O", 0.3617, 0.2018, 0.9618], ["O", 0.1279, 0.7595, 0.9121], ["O", 0.0571, 0.7748, 0.7018], ["O", 0.3412, 0.0483, 0.9108], ["Hf", 0.3638, 0.9822, 0.7958], ["O", 0.8773, 0.8406, 0.848], ["Hf", 0.7941, 0.962, 0.8214], ["O", 0.4417, 0.396, 0.8086], ["Hf", 0.2174, 0.1986, 0.7221], ["O", 0.84, 0.662, 0.9612], ["O", 0.7115, 0.9657, 0.6904], ["O", 0.8539, 0.485, 0.6932], ["O", 0.1381, 0.8283, 0.6438], ["Hf", 0.4715, 0.8061, 0.8587], ["O", 0.034, 0.0305, 0.64], ["O", 0.8705, 0.4125, 0.8036], ["Hf", 0.9608, 0.8692, 0.7209], ["Hf", 0.1877, 0.0164, 0.6662], ["Hf", 0.8123, 0.0744, 0.7238], ["O", 0.6675, 0.3634, 0.9584], ["O", 0.4729, 0.0173, 0.9586], ["Hf", 0.9999, 0.17, 0.6634], ["O", 0.2895, 0.9825, 0.6994], ["O", 0.8175, 0.986, 0.9127], ["N", 0.041, 0.0495, 0.6955], ["N", 0.6013, 0.2127, 0.6896], ["O", 0.9726, 0.2531, 0.9048], ["O", 0.8415, 0.1755, 0.6414], ["O", 0.1246, 0.416, 0.8507], ["O", 0.4793, 0.6446, 0.6844], ["O", 0.6534, 0.7943, 0.8005], ["Hf", 0.0908, 0.1072, 0.7822], ["O", 0.6774, 0.3755, 0.7545], ["Hf", 0.736, 0.7402, 0.7697], ["O", 0.8633, 0.166, 0.9617], ["O", 0.4335, 0.8698, 0.7051], ["Hf", 0.799, 0.8282, 0.8881], ["Hf", 0.5014, 0.2968, 0.6648], ["O", 0.347, 0.6733, 0.643], ["Hf", 0.733, 0.5178, 0.7228], ["N", 0.1623, 0.3485, 0.6475], ["Hf", 0.7917, 0.3002, 0.6694], ["Hf", 0.2705, 0.522, 0.6743], ["Hf", 0.9764, 0.5777, 0.7745], ["Hf", 0.2168, 0.0826, 0.8857], ["O", 0.9682, 0.4814, 0.6427], ["O", 0.6174, 0.6717, 0.9059], ["O", 0.5198, 0.1763, 0.7894], ["Hf", 0.4816, 0.0823, 0.7206], ["O", 0.4089, 0.6117, 0.8456], ["O", 0.0119, 0.1825, 0.7486], ["O", 0.0635, 0.7158, 0.8061], ["O", 0.3416, 0.9147, 0.7555], ["O", 0.1136, 0.0083, 0.7469], ["O", 0.6551, 0.7973, 0.6419], ["Hf", 0.9837, 0.1283, 0.9385], ["Hf", 0.7313, 0.2406, 0.7772], ["O", 0.2656, 0.285, 0.7643], ["O", 0.0254, 0.9485, 0.9021], ["Hf", 0.484, 0.6981, 0.9323], ["O", 0.3292, 0.7045, 0.9583], ["N", 0.8805, 0.6733, 0.7537], ["Hf", 0.1654, 0.3624, 0.8886], ["O", 0.1588, 0.3012, 0.9624], ["O", 0.3466, 0.1373, 0.6385], ["O", 0.6285, 0.8252, 0.9595], ["O", 0.2599, 0.282, 0.8619], ["O", 0.5201, 0.4729, 0.6406], ["Hf", 0.6712, 0.5412, 0.9329], ["O", 0.216, 0.3932, 0.714], ["Hf", 0.006, 0.8072, 0.9344], ["O", 0.1706, 0.6233, 0.6885], ["O", 0.1491, 0.6166, 0.7502], ["O", 0.1562, 0.4119, 0.7946], ["Hf", 0.7673, 0.1155, 0.8891]]}, "definitions": "The barrier for holes is the channel's valence edge less the insulator's, and that for electrons is the insulator's conduction edge less the channel's. By our own rule, the glass's valence edge passes over one filled level for every 20 anions, which in oxides usually puts it 0.2 to 0.7 eV under the highest, and with nitrogen can put it further. Its conduction edge passes over up to as many empty levels that are spread over fewer than ten atoms.", "run_times": ["r²SCAN and HSE06 on the channel's crystal (4 atoms): 11 s on 16 vCPUs (Intel Xeon).", "melt, quench and vibrations of the glass with PET-MAD, 6 runs (99 atoms): 1,754 to 2,446 s each on 4 vCPUs (AMD EPYC).", "r²SCAN relaxation of the glass in the DFT code, 6 runs (99 atoms): 129 to 827 s each on 16 vCPUs (AMD EPYC, Intel Xeon).", "levels of the glass in the DFT code, once with HSE06 and twice with dielectric-dependent PBE0, 6 runs (99 atoms): 423 to 873 s each on 16 vCPUs (AMD EPYC, Intel Xeon).", "melt and quench of the insulator on the channel with PET-MAD, 10 runs (284 atoms): 1,059 to 1,994 s each on 16 vCPUs (AMD EPYC).", "r²SCAN relaxation of the stack in the DFT code, 10 runs (374 atoms): 414 to 840 s each on 16 vCPUs (AMD EPYC, Intel Xeon)."]}